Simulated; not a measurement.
{"formula": "ScCoCu", "space_group": "Imma", "property": "optical response and colour of a metal", "method": {"name": "r²SCAN", "program": "dft", "known_error": "In our tests on 21 metals, its reflectance near 633 nm missed the measured one by 4 percentage points in the median, but by 19 to 28 in copper, TiN and AuAl₂, and in an earlier test by 38 in VN."}, "notes": ["The spectrum is that of independent particles, without local fields or spin–orbit coupling. The free electrons' damping isn't calculated, but taken as 0.1 eV. The transitions between bands are smeared by 0.1 eV, and their lifetimes, which would smooth peaks and dips, are left out.", "A reflectance is a flat surface's at normal incidence, and the colour is that of its mirror reflection in daylight. They and ε are means over polarisations. The film is free-standing and has that mean ε, and the sunlight is AM1.5G. The sphere is far smaller than the wavelength, and a value for a range is a mean over photon energy.", "r²SCAN puts the filled d bands of Cu too high, so any transitions from them begin too low, in a true metal by some tenths of an eV. These are the figures of the magnetic order that is given, and can change much with that order. The plasma energy and colour can be far off if the moments are false.", "The lowest plasmon is taken as the first energy at which ε₁ rises through zero with an ε₂ under 2, or under 5 if that zero is sharp. The strongest peak of energy loss can lie far higher. Over 8 eV ε₁ often grazes zero, so the plasmon can be many eV wide, and another zero could have counted. Its energy hasn't been tested against measurement.", "The remaining notes are on the crystal's structure and ground state.", "r²SCAN puts the magnetic metals Cr, Fe and Co too low in energy beside many of their compounds, so one that has been made can seem unstable, most of all where that element is among its competing phases.", "r²SCAN can give a metal moments that are too large, or that the real one lacks, and can choose the wrong order."], "structure": {"cell": {"a": 4.868, "b": 4.815, "c": 7.264}, "sites": [["Sc", "4e", 0, 0.25, 0.6274], ["Co", "4a", 0, 0, 0], ["Cu", "4c", 0.25, 0.25, 0.25]], "relaxed_in": "r²SCAN", "starting_structure": "a calculated one from the Alexandria database"}, "values": {"unscreened_plasma_energy_of_free_electrons_eV": 3.53, "least_unscreened_plasma_energy_over_polarisations_eV": 3.39, "polarisation_of_plasmon_and_onset": "none, as they are those of the mean ε", "lowest_plasmon_eV": 12.65, "interband_onset_eV": null, "reflectance_percent": {"450 nm": 55, "550 nm": 60, "633 nm": 58, "650 nm": 59}, "permittivity_at_633_nm": {"ε1": -2.8, "ε2": 23}, "interband_ε2": {"0.5 eV": 74, "0.75 eV": 48, "1 eV": 39, "1.25 eV": 31, "1.5 eV": 30, "2 eV": 22, "3 eV": 13, "5 eV": 7.7}, "plasmonic_quality_−ε1/ε2_at_633_nm": 0.12, "colour_CIELAB": {"L*": 81, "a*": -2, "b*": 4, "C*": 4}, "sunlight_absorbed_by_an_opaque_piece_percent": 39, "daylight_through_a_10_nm_film_percent": 21, "width_of_hyperbolic_range_eV": 0.0, "absorption_of_a_small_sphere_in_water_um2_per_um3": {"400 to 700 nm": 16, "700 to 1350 nm": 4.6}, "mean_interband_ε2_from_800_to_2500_nm": 41}, "ground_state": {"method": "r²SCAN", "program": "dft", "energy_above_hull_meV_per_atom": 43, "magnetic_order": "ferromagnetic"}, "notes_on_the_results": {"notes": ["The free electrons' plasma energy is 3.53 eV (3.6 along a, 3.4 along b and 3.6 along c). With the transitions between bands, the lowest plasmon lies at 12.65 eV, where the mean ε₁ rises through zero and ε₂, with the free electrons' part, is 1.4.", "The mean ε₂ of the transitions between bands is already over 1 at 0.3 eV, the lowest energy that is looked at, so no onset is given. A clear window, in which it stays under 1 just above the plasmon, is looked for only where the plasmon lies under 5 eV.", "At 633 nm, by axis, ε is −4.9 + 19i along a, 1.1 + 28i along b and −4.7 + 21i along c.", "The absorption of a small sphere of it in water has no strong, clear peak between 0.5 and 5 eV, but rises to 69 μm² per μm³ by 5 eV. The sphere's plasmon needs ε₁ near −3.5 and a small ε₂.", "From 0.63 eV to 2.02 eV, ε₁ is negative for one polarisation and positive for another, and that is the widest of several such stretches. But to count as hyperbolic it has to be larger in size than ε₂ in both, and no such range is 0.05 eV wide. Within that stretch it comes nearest at 0.88 eV, where ε is −17 + 46i along a, 8.5 + 41i along b and −11 + 42i along c."]}, "run_times": {"this_property": ["r²SCAN single point with independent-particle optics (6 atoms, 1,024 k-points, 98 bands, k·p interpolation between the k-points, spin-polarised): 3.7 min on 4 vCPUs (AMD EPYC)."]}}